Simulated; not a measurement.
{"formula": "Cu3Al", "space_group": "Pm-3m", "property": "barrier to an atom's migration", "of": {"atom": "Cu", "mechanism": "interstitial", "path": "the easiest"}, "method": {"name": "r²SCAN in a supercell, on paths from nudged elastic bands in the learned potential PET-MAD", "program": "The DFT code, with UPET 0.3.1 and ASE 3.30 for the paths", "known_error": "For self-interstitials in our tests, plain r²SCAN was within 0.06 eV of the measured barrier in four pure metals, and 0.8 eV above it in platinum."}, "notes": ["The barrier is the least energy, above the lowest form of one isolated interstitial, at which the hops that were found join into an endless path. The energy to make the interstitial, its binding to other defects, and zero-point motion are left out.", "The supercell has 64 atoms and repeats every 10.3 Å, with the crystal's lattice held. The interstitial is neutral, since the crystal is a metal.", "The search follows a limited number of forms and hops, and can miss a lower path.", "Fixed settings of the search for hops, unless a run says otherwise: BFGS relaxes the defect's forms to 0.015 eV/Å or for 150 steps, whichever comes first. A band starts with 5 to 9 images between its ends, and has springs of 1 eV/Å² and the improved tangent. FIRE moves it to 0.3 eV/Å or for 25 steps, and then, with its top image climbing and looser limits for the others, to 0.04 eV/Å or for 80 steps. A band that passes a resting place is split there. A top image that hasn't settled is then moved on its own, by BFGS. A hop is given up if its ends relax to other places, if over 0.12 eV/Å is left on its top image, or if an atom jumps over 2.2 Å between images. In a larger cell BFGS relaxes each form and saddle to 0.01 eV/Å or for 110 steps, with a saddle kept from moving along its band. Any band still running 120 minutes into the search is stopped, and so is any relaxation at 180 minutes.", "Fixed settings of DFT's correction of a hop: it takes up to 10 quasi-Newton steps, which start from the potential's force constants and move no atom over 0.2 Å. They end once the next is predicted to change the energy by under 0.02 eV, or 0.06 after the last that is allowed, and that change is added. A saddle whose first forces reach 0.15 eV/Å (rms) is also tested by a step off it, if any step is left."], "caution": "Some of these results are doubtful; see the notes after them.", "values": {"barrier_eV": 0.09, "path_crosses_the_crystal": "in all three directions", "hops_calculated_in_DFT": [{"between": "form A and form B", "length_Å": 1.07, "direction": "along ⟨100⟩", "saddle_above_the_lowest_form_eV": 0.09}], "energy_above_the_lowest_form_eV": {"form A": 0.0, "form B": 0.09}, "neighbours_of_the_atom_that_moves_farthest": {"at_the_limiting_saddle": "5 Cu at 2.18 to 2.36 Å and 4 Al at 2.57 to 2.61 Å", "nearest_other_atom_there": "Cu at 3.03 Å"}, "by_the_learned_potential_alone": {"barrier_without_size_correction_eV": 0.1, "energies_along_the_limiting_hop_without_size_correction_eV": [0.0, 0.02, 0.05, 0.08, 0.1, 0.05, 0.0], "limiting_hop_bows_by_Å": 0.0}}, "structure": {"cell": {"a": 3.642}, "sites": [["Cu", "3c", 0, 0.5, 0.5], ["Al", "1a", 0, 0, 0]], "relaxed_in": "r²SCAN", "starting_structure": "an ordered model of a disordered alloy, made by putting other elements into a structure from the Materials Project or the Crystallography Open Database and relaxing it with the learned potential PET-OMat"}, "ground_state": {"method": "r²SCAN", "program": "dft", "energy_above_hull_meV_per_atom": 11, "magnetic_order": "none"}, "notes_on_the_results": {"notes": ["The potential's own values, the hops' lengths and the neighbours at the saddle come from structures that the learned potential PET-MAD relaxed and DFT didn't. The potential was trained on r²SCAN.", "As the potential relaxes it in this supercell, without DFT, the interstitial can rest in several forms. Form A is a pair of Cu atoms 2.12 Å apart, in place of one on a site of Cu. Form B, which is 0.10 eV higher, is at (0.45, 0.46, 0.48), with 6 Cu at 2.18 to 2.28 Å and 6 Al at 2.77 to 3.24 Å. Form C, which is 0.38 eV higher, is a pair of Cu atoms 2.09 Å apart, in place of one on a site of Cu.", "For the lowest interstitial, the limiting saddle and the other form, DFT's energy is that of a structure which the potential relaxed and DFT didn't, since DFT's forces on it were already small. As the potential relaxes it, form B has equivalent places 0.7 Å apart, which the search counts as one. No saddle was sought for the step between them, so if the path needs that step, the barrier may be higher.", "The barrier isn't corrected for the strain between the defect and its periodic copies, which is often worth 0.1 eV. The potential's correction, from a cell of 256 atoms (14.6 Å), wasn't applied, since not every form and saddle could be followed into that cell.", "On the potential's interstitial and saddle, r²SCAN found forces of 0.04 eV/Å (rms), so small that the energy to be gained by relaxing was only estimated.", "In the supercell the potential has 0.10 eV for the saddle that limits its own easiest path, and on the same structures, with no atom moved, a second potential, PET-OMat, has 0.10 eV.", "The remaining notes are on the crystal's structure and ground state.", "The crystal lies 11 meV per atom above another structure of this formula, one from the Materials Project in space group Pmmn."]}, "run_times": {"this_property": ["The learned potential PET-MAD, relaxations and nudged elastic bands for an interstitial's hops (65 atoms, at least 1 path, minima and saddles relaxed again with 257 atoms): 3.9 min on 16 vCPUs (AMD EPYC).", "The learned potential PET-MAD, finite-difference Hessian to precondition DFT's steps, 3 runs (65 atoms): 56 to 63 s each on 4 vCPUs (AMD EPYC), summing to 3.0 min.", "r²SCAN single point, 3 runs (65 atoms, 4×4×4 k-mesh): 41 s to 2.1 min each on 16 vCPUs (AMD EPYC), summing to 4.5 min.", "Together these used 2.4 vCPU-hours."]}}